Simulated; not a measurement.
{"formula": "Na3FeO3", "space_group": "P2_1/c", "property": "magnetic ground state among collinear orders", "method": {"name": "r²SCAN+U (U = 2.5 eV on Fe)", "program": "dft", "known_error": "On oxides and halides with a U in our tests, it told rightly whether a magnet has a net moment or is an antiferromagnet in 158 of 184, missed measured ordered moments by 0.3 μB on average, and gave an order to 10 of 11 that really have none. Its competing phases and elements may have used one too. Put on one zero, their energies agreed within 0.13 meV per atom in nine of ten, but about one magnetic run in fifty ended in another state."}, "notes": ["The moments are spins alone, and a site's is that within a sphere whose radius is about 0.4 of its atom's shortest bond.", "A label such as O1 counts that element's sites, in the structure's order.", "In our tests on oxides, the gap in r²SCAN with a U missed measured ones by 0.5 eV on average, and was about as often too wide as too narrow."], "caution": "Some of these results are doubtful; see the notes after them.", "values": {"magnetic_order": "antiferromagnetic", "kind_of_order_is_decided_in_this_method": true, "net_moment_μB_per_formula_unit": 0.0, "site_moments_μB": {"Fe": [3.67, -3.67], "O1": [0.2, -0.2], "O2": [0.19, -0.19]}, "list_of_orders": [{"order": "the ground state's order (spins opposed in all of the Fe–Fe pairs at 3.78 Å, all at 4.97 Å and none at 5.34 Å)", "energy_meV_per_magnetic_atom": -139}, {"order": "spins opposed in all of the Fe–Fe pairs at 3.78 Å, none at 4.97 Å and none at 5.34 Å", "energy_meV_per_magnetic_atom": -139}, {"order": "spins opposed in all of the Fe–Fe pairs at 3.78 Å, all at 4.97 Å and all at 5.34 Å", "energy_meV_per_magnetic_atom": -138}, {"order": "spins opposed in all of the Fe–Fe pairs at 3.78 Å, none at 4.97 Å and all at 5.34 Å", "energy_meV_per_magnetic_atom": -138}, {"order": "parallel spins", "energy_meV_per_magnetic_atom": 0}]}, "structure": {"cell": {"a": 5.761, "b": 12.558, "c": 6.152, "beta": 121.88}, "sites": [["Na", "4e", 0.035, 0.0155, 0.2794], ["Na", "4e", 0.0559, 0.2209, 0.694], ["Na", "4e", 0.4292, 0.0955, 0.1413], ["Fe", "4e", 0.4166, 0.6642, 0.7427], ["O", "4e", 0.049, 0.6275, 0.5478], ["O", "4e", 0.3209, 0.0625, 0.6974], ["O", "4e", 0.4686, 0.7297, 0.0458]], "relaxed_in": "r²SCAN+U (U = 2.5 eV on Fe)", "starting_structure": "a measured one from the Crystallography Open Database"}, "ground_state": {"method": "r²SCAN+U", "program": "dft", "energy_above_hull_meV_per_atom": 0}, "notes_on_the_results": {"notes": ["By their coarse meshes of k-points, the list's energies can be several meV off.", "Spins are opposed in all of the Fe–Fe pairs at 3.76 Å and in all at 4.97 Å. The spins form alternating (1 0 −2) layers, 3.1 Å apart. The pairs that O bridges at over 140° are Fe–O–Fe at 3.76 Å (156°), all opposed.", "This is the lowest state found from 14 collinear starts. The list's distances and energies, per Fe, are from rougher runs with fewer k-points, on the structure relaxed from parallel spins. With the two compared states relaxed and with the full k-points, this state lies 144 meV per Fe below parallel spins. The list leaves out further states, from −71 up."]}}